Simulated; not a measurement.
{"formula": "C12H12N6O4", "space_group": "P-1", "property": "effective masses", "method": {"name": "r²SCAN+rVV10 without spin–orbit coupling or phonons, as the bare bands' conductivity masses, averaged over each edge's carriers at 300 K", "program": "The DFT code and BoltzTraP2 26.3.1"}, "notes": ["A carrier's mass is the harmonic mean over directions.", "The distance to the next band is the least at one k-point, among the states within 0.1 eV of the edge.", "Values are capped at 50 mₑ. A heavier mass is only rough, and the interpolation's noise can make it far too light.", "Coordinates of k are in the reciprocal axes of the conventional cell.", "The remaining notes are on the crystal's structure and ground state.", "In a crystal of molecules, the gap in r²SCAN+rVV10 was typically 35 to 45% narrower than by G₀W₀ in our tests."], "caution": "Some of these results are doubtful; see the notes after them.", "structure": {"cell": {"a": 4.965, "b": 5.474, "c": 12.131, "alpha": 86.59, "beta": 85.3, "gamma": 84.06}, "sites": [["C", "2i", 0.0387, 0.1645, 0.0795], ["C", "2i", 0.1577, 0.7747, 0.9948], ["C", "2i", 0.1966, 0.9382, 0.0748], ["C", "2i", 0.3301, 0.8047, 0.6383], ["C", "2i", 0.3644, 0.0303, 0.6984], ["C", "2i", 0.4054, 0.8611, 0.154], ["H", "2i", 0.0703, 0.2927, 0.1408], ["H", "2i", 0.1663, 0.8508, 0.5836], ["H", "2i", 0.1752, 0.0937, 0.7445], ["H", "2i", 0.2825, 0.6009, 0.9906], ["H", "2i", 0.2812, 0.6522, 0.6962], ["H", "2i", 0.4246, 0.1778, 0.6403], ["O", "2i", 0.428, 0.0336, 0.2259], ["O", "2i", 0.4587, 0.3366, 0.845], ["N", "2i", 0.121, 0.6083, 0.3837], ["N", "2i", 0.2749, 0.4452, 0.402], ["N", "2i", 0.4225, 0.2677, 0.4338]], "relaxed_in": "r²SCAN+rVV10", "starting_structure": "a measured one from the Crystallography Open Database"}, "values": {"electron_mass_mₑ": 2.1, "electron_masses_by_direction_mₑ": {"at 8° from a": 1.1, "at 9° from the normal to the ac plane": 1.9, "normal to the ab plane": "over 50"}, "electron_density_of_states_mass_mₑ": 2.7, "effective_density_of_conduction_states_at_300_K_per_cm3": 1.1e+20, "conduction_bottom_at": "zone-boundary point k = (0.5, 0.5, 0)", "distance_to_the_next_conduction_band_eV": 1.14, "hole_mass_mₑ": 12, "hole_masses_by_direction_mₑ": {"at 9° from b": 5.5, "at 9° from the normal to the bc plane": 27, "at 8° from c": 42}, "hole_density_of_states_mass_mₑ": 11, "effective_density_of_valence_states_at_300_K_per_cm3": 9.7e+20, "valence_top_at": "near k = (0.19, 0.43, 0.5)", "distance_to_the_next_valence_band_eV": 0.02}, "ground_state": {"method": "r²SCAN+rVV10", "program": "dft", "energy_above_hull_meV_per_atom": 345, "magnetic_order": "none"}, "notes_on_the_results": {"notes": ["Electrons, whose edge lies at the zone-boundary point k = (0.5, 0.5, 0): 1.10 mₑ at 8° from a, 1.87 at 9° from the normal to the ac plane and 130 normal to the ab plane, with a harmonic mean of 2.07. Their density-of-states mass, with all bands and valleys, is 2.67 mₑ. At the edge's own wavevector, the next band lies 1.33 eV higher. Among the states within 0.1 eV of the edge, that vertical distance falls to about 1.14 eV.", "HSE06 puts the valence top at zone-boundary point k = (0.5, 0.5, 0), so the holes' masses may differ from these.", "The remaining notes are on the crystal's structure and ground state.", "Its volume ends 9% smaller and its cell's a ends 6% shorter than in the measured structure from which it began. The calculation leaves out thermal and zero-point expansion."], "on_the_method": {"known_error": "We have no test on crystals of molecules or on bands as narrow as its holes', whose masses depend strongly on the functional, and whose real carriers often hop as small polarons."}}, "run_times": {"this_property": ["r²SCAN+rVV10 single point with band energies, 6 runs (34 atoms, 32 k-points): from 6 s (bands at 1 k-point) to 19 s (bands at 320 k-points) on 16 vCPUs (AMD EPYC), summing to 87 s.", "BoltzTraP2, band interpolation and Boltzmann transport (34 atoms, 5 bands, 621 irreducible k-points): 10 s on 4 vCPUs (AMD EPYC).", "Together these used 24 vCPU-minutes."]}}